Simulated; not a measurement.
{"formula": "FrYSe4", "space_group": "P4/nbm", "property": "refractive index and optical absorption", "method": {"name": "r²SCAN+rVV10 by independent particles, moved to HSE06's gap, without excitons, local fields, phonons or spin–orbit coupling", "program": "dft", "known_error": "In our tests on 54 crystals with direct gaps over 1.2 eV, it missed the refractive index measured below the gap by 3% on average, while Abbe numbers were about a quarter too high, and absorption near the edge was often only half the measured."}, "notes": ["Local fields, which are strong in a molecule or a molecular ion, would lower the index most along its bonds, and can halve the birefringence.", "The onsets share the error of HSE06's gap. In our tests on 150 semiconductors to which it gave 1 to 4 eV, HSE06 missed the measured gap by 0.3 eV on average, and was up to about 1 eV too narrow in ionic ones.", "The remaining notes are on the crystal's structure and ground state.", "Nearly all the compounds of Fr from which the hull is built are copies of like elements' compounds, so a missing competing phase is likelier than usual."], "caution": "The crystal's structure or ground state is in some doubt; see the notes after the results.", "structure": {"origin_choice": 2, "cell": {"a": 6.277, "c": 9.078}, "sites": [["Fr", "2a", 0.25, 0.25, 0], ["Y", "2b", 0.25, 0.25, 0.5], ["Se", "8m", 0.1148, 0.8852, 0.3128]], "relaxed_in": "r²SCAN+rVV10", "starting_structure": "a guess, made by putting other elements into another crystal's structure, with its cell estimated from like compounds, by learned potentials and a fit to DFT's volumes"}, "values": {"refractive_index_at_long_wavelengths": 2.56, "electronic_permittivity": 6.56, "refractive_index_at_589_nm": 2.83, "refractive_index_at_589_nm_by_polarisation": {"across c": 3.03, "along c": 2.39}, "birefringence_at_long_wavelengths": 0.459, "birefringence_at_589_nm": 0.639, "abbe_number": null, "onset_of_direct_absorption_at_1_per_μm_eV": 2.46, "onset_above_band_gap_eV": 1.2, "onset_of_direct_absorption_at_10_per_μm_eV": 2.74, "direct_absorption_at_589_nm_per_μm": 0, "efficiency_of_an_ideal_solar_cell_0.5_μm_thick_by_direct_absorption_percent": 6.0}, "ground_state": {"method": "r²SCAN+rVV10", "program": "dft", "energy_above_hull_meV_per_atom": 0, "magnetic_order": "none"}, "notes_on_the_results": {"notes": ["Every transition is moved up by 0.49 eV, which makes the least direct gap 1.73 eV, as in HSE06. The band gap in HSE06 is 1.26 eV, and without phonons nothing is absorbed between the two.", "The transition across r²SCAN+rVV10's least direct gap, at Γ, is forbidden or nearly so: its Kane energy 2|p|²/m is under 0.01 eV. The first transition at that point whose mean Kane energy is 1 eV or more lies 2.08 eV higher.", "Direct absorption that is under 1 per μm, but can still matter in a thick piece, begins at the least direct gap of 1.73 eV.", "Some polarisation reaches 1 per μm at 2.42 eV, and at 2.57 eV all of them do, a spread of 0.15 eV. By axis, it is first reached at 2.42 eV across c and 2.57 eV along c.", "Up to 9 eV, the mean ε₂, smoothed by 0.1 eV, has peaks of 3.8 at 3.2 eV and 10 at 4.3 eV.", "The mean index rises by 0.3912 from 656 to 486 nm, for an Abbe number of 4.7, which doesn't count, since the crystal absorbs at or near those wavelengths.", "Sunlight (AM1.5G) offers 37.1 mA/cm² above the band gap of 1.26 eV, of which a film 500 nm thick on a mirror, with no reflection at its front, absorbs 7.1 by direct transitions. With only the radiative loss of a perfect absorber with that gap, a film's efficiency would be 6.0%. With so indirect a gap a real film also absorbs with a phonon's help, as silicon does, and could be far more efficient.", "The remaining notes are on the crystal's structure and ground state.", "At its size, the gap in r²SCAN+rVV10 is typically 20 to 40% too narrow, by our tests, and can be under half the real one."]}, "run_times": {"this_property": ["HSE06 single point with band energies (12 atoms, 32 k-points, bands at 1 k-point): 26 s on 32 vCPUs (Intel Xeon).", "r²SCAN+rVV10 single point with independent-particle optics, 2 runs (12 atoms, 96 k-points): 61 s (1 k-point for the optics, 30 empty bands) and 22 min (73 empty bands, k·p interpolation between the k-points) on 4 vCPUs (Intel Xeon).", "Together these used 1.8 vCPU-hours."]}}